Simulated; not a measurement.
{"formula": "GaHfSbO6", "space_group": "P4_2nm", "property": "Pockels effect", "method": {"name": "r²SCAN perturbation theory for χ⁽²⁾, the Raman tensors, the Born charges and the vibrations at Γ, in a clamped cell at 0 K and at low optical frequency", "program": "The DFT code, with our own scripts for combining those by Veithen, Gonze and Ghosez's formula", "known_error": "In our tests on ten bulk crystals with gaps over 1.5 eV in r²SCAN, a main entry was typically 16% from the measured one and 0.6 to 1.3 times it, but three or four times off against films of AlN and GaN, and other entries were rougher."}, "notes": ["r is in Voigt's notation, with x, y and z along a, b and c. Symmetry gives the entries that aren't listed, and all change sign in the inverted crystal.", "Each largest value is over all polarisations of the light and directions of the field. The field's sense, which isn't given, is the one that makes r positive, and its parts' signs follow that.", "A field E changes the refractive index n by −n³rE/2.", "The values leave out spin–orbit coupling.", "The remaining notes are on the crystal's structure and ground state.", "The gap in r²SCAN is typically 20 to 30% too narrow, by our tests."], "values": {"largest_r_pm_per_V": 0.72, "largest_n3r_pm_per_V": 6.77, "largest_n3r_over_the_permittivity_along_the_field_pm_per_V": 0.47, "of_the_largest_r": {"light_polarised": "along c", "field": "along c", "electrons_part_pm_per_V": 0.15, "ions_part_pm_per_V": 0.57, "clamped_permittivity_along_the_field": 14.3, "vibrations_that_give_most": [{"frequency_cm-1": 410, "part_pm_per_V": 0.84, "kinetic_energy": "70% on O and 28% on Sb"}, {"frequency_cm-1": 290, "part_pm_per_V": -0.2, "kinetic_energy": "70% on Ga and 24% on Sb"}, {"frequency_cm-1": 577, "part_pm_per_V": 0.15, "kinetic_energy": "100% on O"}]}, "r_pm_per_V": {"r33": -0.72, "r51": -0.06, "r13": -0.05}, "electrons_parts_pm_per_V": {"r33": -0.15, "r51": 0.0, "r13": 0.0}, "ions_parts_pm_per_V": {"r33": -0.57, "r51": -0.05, "r13": -0.04}, "refractive_indices_for_light_polarised": {"across c": 2.001, "along c": 2.113}}, "structure": {"cell": {"a": 4.693, "c": 9.307}, "sites": [["Ga", "2a", 0, 0, 0], ["Hf", "2a", 0, 0, 0.3317], ["Sb", "2a", 0, 0, 0.6669], ["O", "4c", 0.1878, 0.1878, 0.8328], ["O", "4c", 0.1988, 0.1988, 0.5064], ["O", "4c", 0.2002, 0.2002, 0.1621]], "relaxed_in": "r²SCAN", "starting_structure": "a calculated one from the Alexandria database"}, "ground_state": {"method": "r²SCAN", "program": "dft", "energy_above_hull_meV_per_atom": 35, "magnetic_order": "none"}, "notes_on_the_results": {"notes": ["The electrons' response keeps r²SCAN's own gap, which is about 3.2 eV on its k-mesh, though a mesh can miss the band edges. The cell is clamped, as above its acoustic resonances, so the part that a piezoelectric strain adds is left out.", "The product n³r is largest for about the same light and field as r.", "The ratio of n³r to the clamped permittivity along the field is largest for about the same light and field as r."]}, "run_times": {"this_property": ["r²SCAN DFPT Raman tensors and χ⁽²⁾ with their ground state (18 atoms, 32 k-points, 108-point k-mesh for the density and further k-points of its own for the field's response): 2.2 min on 16 vCPUs (Intel Xeon).", "r²SCAN DFPT Γ-point phonons, permittivity and Born charges with their ground state (18 atoms, 75 k-points, further k-points of its own for the field's response): 76 s on 16 vCPUs (Intel Xeon).", "Together these used 55 vCPU-minutes."]}}